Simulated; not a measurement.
{"formula": "Sr4Ga(CN2)N3", "space_group": "P2_1/c", "property": "effective masses", "method": {"name": "r²SCAN without spin–orbit coupling or phonons, as the bare bands' conductivity masses, averaged over each edge's carriers at 300 K", "program": "The DFT code and BoltzTraP2 26.3.1", "known_error": "In our tests against HSE06 with spin–orbit coupling, r²SCAN's mean masses were 8% off for the electrons of 12 semiconductors and 13% off for the holes of nine, which were mostly too light."}, "notes": ["A carrier's mass is the harmonic mean over directions.", "The distance to the next band is the least at one k-point, among the states within 0.1 eV of the edge.", "Values are capped at 50 mₑ. A heavier mass is only rough, and the interpolation's noise can make it far too light.", "Coordinates of k are in the reciprocal axes of the conventional cell.", "The remaining notes are on the crystal's structure and ground state.", "The gap in r²SCAN is typically 20 to 30% too narrow, by our tests."], "structure": {"cell": {"a": 13.493, "b": 7.43, "c": 7.439, "beta": 97.99}, "sites": [["Sr", "4e", 0.0189, 0.2487, 0.4943], ["Sr", "4e", 0.1799, 0.5286, 0.7834], ["Sr", "4e", 0.3293, 0.1562, 0.6666], ["Sr", "4e", 0.3541, 0.6795, 0.5156], ["Ga", "4e", 0.1445, 0.5165, 0.2911], ["C", "4e", 0.4536, 0.0527, 0.2956], ["N", "4e", 0.0039, 0.5052, 0.2568], ["N", "4e", 0.2186, 0.6538, 0.1414], ["N", "4e", 0.2226, 0.1406, 0.9571], ["N", "4e", 0.3773, 0.0048, 0.3564], ["N", "4e", 0.4757, 0.6055, 0.2775]], "relaxed_in": "r²SCAN", "starting_structure": "a measured one from the Crystallography Open Database"}, "values": {"electron_mass_mₑ": 0.67, "electron_masses_by_direction_mₑ": {"at 3° from the normal to the bc plane": 0.51, "at 3° from c": 0.61, "along b": 1.1}, "electron_density_of_states_mass_mₑ": 0.69, "effective_density_of_conduction_states_at_300_K_per_cm3": 1.4e+19, "conduction_bottom_at": "Γ", "distance_to_the_next_conduction_band_eV": 0.09, "hole_mass_mₑ": 1.1, "hole_masses_by_direction_mₑ": {"along c": 0.75, "along b": 0.79, "normal to the bc plane": "over 50"}, "hole_density_of_states_mass_mₑ": 2.2, "effective_density_of_valence_states_at_300_K_per_cm3": 8.1e+19, "valence_top_at": "zone-boundary point k = (0.5, 0, 0)", "distance_to_the_next_valence_band_eV": 0.0}, "ground_state": {"method": "r²SCAN", "program": "dft", "energy_above_hull_meV_per_atom": 0, "magnetic_order": "none"}, "notes_on_the_results": {"notes": ["The valence band comes within 0.02 eV of its top at Γ too.", "Holes, whose edge lies at the zone-boundary point k = (0.5, 0, 0): 0.75 mₑ along c, 0.79 along b and over 1100 normal to the bc plane, with a harmonic mean of 1.15. Their band comes within 0.02 eV of that edge at Γ, where the gap counts as direct. Their density-of-states mass, with all bands and valleys, is 2.19 mₑ. At the edge's own wavevector, the next band lies 0.03 eV lower. Among the states within 0.1 eV of the edge, that vertical distance falls to zero."]}, "run_times": {"this_property": ["r²SCAN single point with band energies, 6 runs (44 atoms, 12 k-points): from 25 s (bands at 28 k-points) to 93 s (bands at 320 k-points) on 16 vCPUs (AMD EPYC), summing to 6.9 min.", "BoltzTraP2, band interpolation and Boltzmann transport (44 atoms, 8 bands, 583 irreducible k-points): 15 s on 4 vCPUs (AMD EPYC).", "Together these used 1.9 vCPU-hours."]}}